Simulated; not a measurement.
{"material": "amorphous La₂O₃", "defect": "Co in place of La", "method": "These results are calculated by density functional theory, in the hybrid HSE06 unless a key names another functional. The film is modelled by 6 periodic cells, with no surface, which were chosen from 9 for a low energy and a wide gap. First the learned potential PET-MAD-S 1.6 quenched them from the melt at about 400 K/ps, with springs to keep hot anions from pairing. r²SCAN then aged each by keeping whichever of over 100 local disturbances lowered it, and r²SCAN+rVV10 relaxed it to zero stress. Plain r²SCAN then relaxed its atoms once more. Each site is a random La atom of a cell. The film only relaxes about the defect, and isn't melted or annealed with it, so an impurity that was there during growth may be bonded otherwise. Our plane-wave PAW DFT code relaxed each charge at fixed volume and spin, first in r²SCAN (500 eV) from distorted starts and from the neighbouring charges' structures, and then in HSE06 (450 eV) from the best of those, at Γ. Spin–orbit coupling and zero-point motion are left out. Charged cells have Kumagai and Oba's correction, and vertical levels that of Gake et al., both in our own code, with the film's dielectric constants from perturbation theory in r²SCAN, at Γ in one to three of its cells.", "known_error": "In our tests, mostly on vacancies, H and main-group guests in oxides and nitrides, a site's thermodynamic level in HSE06 moved by 0.05 eV in VASP at the same structures (root mean square), by 0.2 in a cell four times as large, and by 0.2 with 60% more starts, which moved a mean of six sites by 0.1. Most hardly moved, and a few by 1 eV or more. Those starts moved HSE06's vertical levels by 0.4 eV, and formation energies in both HSE06 and r²SCAN by 0.2, apart from two sites in Si₃N₄. Where we compared them, HSE06's gaps of such cells lay from about 1.5 eV under measured ones (SiO₂ and AlN) to about 1 over (Nb₂O₅), so whether a level near an edge is in a real film's gap isn't settled.", "check_against_measurements": "In HSE06, eleven vertical levels in amorphous oxides were 0.9 eV from measured absorption, photoemission and detrapping energies (root mean square), which misses our bar of 0.6, though an absorption also has the attraction that these leave out. The error in a change was 1.2 eV, against 2.1 for predicting none. HSE06's thermodynamic levels in two silicate glasses failed against redox potentials in melts: under 80% of pairs were in order, and changes were worse than predicting none. A melt compensates each charge and these cells don't, and the errors follow the defect's charge, by about 1 eV for each unit.", "definitions": "A level is the Fermi level at which two relaxed charges are equal in energy, whatever barrier lies between them. A vertical level keeps the atoms of its first charge, and has no attraction between electron and hole. Each method's edges are its own highest filled and lowest empty levels of the same cell with nothing added. They can be tail states, and they and the film's own traps can lie on the miscoordinated atoms that a fast quench leaves. U is the level at which a charge gains an electron less that at which it loses one. It is given only at sites where every carrier is on or beside the defect, and the spin on the Co changes in both steps with no bond between anions made or broken, so its mean needn't be the difference of the mean levels. A carrier counts as spread if under about half of it lies in a sphere of 15 atoms' volume. So small a cell can't hold a shallow, hydrogen-like state. A state with no unpaired electron is spin-restricted. Each method has its own state of each charge, which is the lowest that it found, except that one with a spread carrier has to be 0.7 eV lower to count, and one with a carrier trapped elsewhere 0.5 eV. Charges that weren't tried can be lower, as the film itself can trap further carriers. A bond is any contact within 0.45 Å of the covalent radii's sum that no third atom bridges at over 80°. Formation energies have the Fermi level at the method's own valence edge, and exchange atoms with fcc Co and double hcp La. They leave out what the glass itself gained, where undoing the defect shows a gain. If the Co held all the change, its formal valence would be the charge plus 3. An atom's spin or share is that in its Voronoi cell.", "charges_tried": ["+1", "0", "−1", "−2"], "site": "3 of 6", "place_angstrom": [7.89, 10.69, 4.97], "bonds_of_the_La_that_was_there_in_r2scan": "O at 2.30, O at 2.36, O at 2.45, O at 2.52, O at 2.53, O at 2.56, O at 2.62 Å", "the_host_cells_atoms_by_number_of_bonds_in_r2scan": {"La": {"5": 4, "6": 26, "7": 11, "8": 1}, "O": {"3": 3, "4": 49, "5": 10, "6": 1}}, "structure_before_relaxing_made_from_the_r2scan_host": {"lattice_angstrom": [[12.016, 0.162, -0.108], [0.164, 12.496, -0.089], [-0.107, -0.09, 12.37]], "positions_angstrom": {"La1": [8.09, 1.04, 2.44], "La2": [10.42, 8.41, 5.29], "La3": [-0.1, 2.39, 2.33], "La4": [3.98, 11.62, 10.92], "La5": [6.99, 3.82, 8.95], "La6": [6.84, 1.63, 11.67], "La7": [10.46, 0.33, 5.22], "La8": [6.87, 6.96, 11.58], "La9": [8.24, 8.17, 2.29], "La10": [6.95, 2.65, 5.37], "La11": [9.88, 7.03, 9.17], "La12": [1.73, 8.96, 7.64], "La13": [0.61, 5.46, 6.5], "La14": [4.09, 5.59, 7.23], "La15": [5.44, 10.59, 2.0], "La16": [4.31, 4.54, 11.42], "La17": [10.5, 10.83, 1.85], "La18": [5.06, 8.24, 4.88], "La19": [2.74, 5.06, 3.24], "La20": [1.53, 2.1, 5.25], "La21": [10.28, 0.56, 11.14], "La22": [1.36, 2.12, 11.33], "La23": [0.82, 9.83, 11.17], "La24": [10.09, 4.97, 3.71], "La25": [1.81, 8.53, 3.94], "La26": [10.39, 3.1, 8.25], "La27": [7.29, 0.26, 8.06], "La28": [10.23, 10.38, 8.37], "La29": [7.69, 10.49, 11.68], "La30": [0.91, -0.04, 8.38], "La31": [6.61, 9.13, 8.41], "La32": [4.17, 1.62, 1.96], "La33": [3.94, 2.12, 8.11], "La34": [3.46, 7.8, 0.71], "La35": [1.84, 11.6, 1.88], "La36": [6.62, 4.45, 1.97], "La37": [7.77, 6.21, 6.21], "La38": [4.38, 11.75, 5.57], "La39": [9.56, 4.2, 12.11], "La40": [11.58, 7.22, 1.03], "La41": [1.01, 6.06, 10.17], "O42": [9.82, 9.05, 0.65], "O43": [1.26, 7.61, 11.94], "O44": [11.86, 8.51, 9.18], "O45": [8.92, 2.59, 10.29], "O46": [5.72, 7.41, 7.06], "O47": [6.34, 10.86, 6.94], "O48": [0.58, 9.56, 2.28], "O49": [10.22, 6.06, 5.81], "O50": [6.15, 2.35, 3.12], "O51": [3.91, 8.79, 2.81], "O52": [0.32, 0.38, 3.64], "O53": [2.62, 3.73, 6.58], "O54": [11.26, 2.4, 12.38], "O55": [11.62, 11.53, 9.78], "O56": [3.37, 6.47, 4.98], "O57": [8.02, 0.51, 4.67], "O58": [4.53, 4.22, 9.1], "O59": [2.13, 6.62, 8.14], "O60": [2.72, 0.95, 9.76], "O61": [5.93, 1.59, 9.54], "O62": [8.09, 8.43, 10.17], "O63": [5.25, 2.86, 0.33], "O64": [6.81, 4.64, 11.18], "O65": [5.87, 10.48, 10.16], "O66": [5.72, 10.38, 4.26], "O67": [11.59, 5.16, 8.44], "O68": [8.32, 2.35, 7.31], "O69": [7.88, 10.73, 2.4], "O70": [11.08, 4.86, 1.6], "O71": [0.34, 4.13, 4.52], "O72": [11.8, 1.82, 9.55], "O73": [8.12, 6.11, 1.14], "O74": [1.67, 6.81, 2.33], "O75": [3.26, 9.58, 5.79], "O76": [7.74, 4.77, 4.2], "O77": [6.17, 4.46, 6.73], "O78": [0.59, 7.74, 5.82], "O79": [8.89, 12.37, 12.69], "O80": [10.71, 6.13, 11.22], "O81": [5.46, 1.21, 6.56], "O82": [3.86, 12.18, 3.16], "O83": [8.54, 5.4, 8.36], "O84": [1.99, 4.29, 11.29], "O85": [2.57, 0.61, 6.73], "O86": [9.27, 11.73, 6.82], "O87": [14.35, 10.63, 9.37], "O88": [2.57, 0.74, 0.43], "O89": [5.75, -0.14, 0.42], "O90": [3.02, 10.16, 12.54], "O91": [4.43, 5.47, 1.65], "O92": [7.6, 8.12, 4.58], "O93": [12.02, 11.83, 0.25], "O94": [8.65, 11.66, 9.81], "O95": [4.6, 6.82, 11.29], "O96": [10.21, 10.54, 4.2], "O97": [9.96, 2.22, 3.42], "O98": [6.44, 8.77, 0.72], "O99": [10.35, 7.37, 3.17], "O100": [0.09, 10.6, 7.09], "O101": [2.34, 2.74, 2.95], "O102": [8.15, 2.97, 0.99], "O103": [11.69, 1.76, 6.62], "O104": [8.92, 8.48, 7.31], "Co105": [7.89, 10.69, 4.97]}}, "gap_in_hse06_ev": 4.67, "gap_in_r2scan_ev": 3.67, "levels": [{"charges": "+1/0", "above_valence_edge_in_hse06_ev": 0.83, "below_conduction_edge_in_hse06_ev": 3.84, "above_valence_edge_in_r2scan_ev": 0.66}, {"charges": "0/−1", "above_valence_edge_in_hse06_ev": 2.11, "below_conduction_edge_in_hse06_ev": 2.55, "above_valence_edge_in_r2scan_ev": 1.73}, {"charges": "−1/−2", "above_valence_edge_in_hse06_ev": 4.17, "below_conduction_edge_in_hse06_ev": 0.5, "above_valence_edge_in_r2scan_ev": 3.1}], "vertical_levels": [{"from_charge": "+1", "to_charge": "0", "above_valence_edge_in_hse06_ev": 2.04, "below_conduction_edge_in_hse06_ev": 2.63}, {"from_charge": "0", "to_charge": "+1", "above_valence_edge_in_hse06_ev": -0.24, "below_conduction_edge_in_hse06_ev": 4.9, "notes_on_hse06": ["Here it lies within the valence band."]}, {"from_charge": "0", "to_charge": "−1", "above_valence_edge_in_hse06_ev": 3.23, "below_conduction_edge_in_hse06_ev": 1.44}, {"from_charge": "−1", "to_charge": "0", "above_valence_edge_in_hse06_ev": 0.94, "below_conduction_edge_in_hse06_ev": 3.72}, {"from_charge": "−2", "to_charge": "−1", "above_valence_edge_in_hse06_ev": 2.99, "below_conduction_edge_in_hse06_ev": 1.68}], "u_by_charge_in_hse06_ev": {"0": 1.28, "−1": 2.06}, "states_in_hse06": [{"charge": "+1", "unpaired_electrons": 5, "carriers": "on or beside the defect", "lowest_of_the_charges_tried_at_fermi_levels": "below 0.83 eV", "formation_energy_in_r2scan_ev": 5.38, "correction_included_in_hse06_ev": -0.08, "bonds_of_the_added_Co": "O at 1.74, O at 1.79, O at 1.79, O at 1.82 Å", "atoms_with_most_spin": [{"atom": "Co105", "spin": 3.25}, {"atom": "O57", "spin": 0.53, "from_the_added_atom_angstrom": 1.7, "bonds": "Co at 1.74, La at 2.58, La at 2.58 Å"}, {"atom": "O69", "spin": 0.43, "from_the_added_atom_angstrom": 1.8, "bonds": "Co at 1.82, La at 2.53, La at 2.56, La at 2.67, La at 3.03 Å"}, {"atom": "O96", "spin": 0.36, "from_the_added_atom_angstrom": 1.8, "bonds": "Co at 1.79, La at 2.43, La at 2.72, La at 2.84, La at 2.99 Å"}], "other_minima": [{"uncorrected_energy_over_this_in_hse06_ev": 0.16, "unpaired_electrons": 3}, {"uncorrected_energy_over_this_in_hse06_ev": 0.18, "unpaired_electrons": 5}, {"uncorrected_energy_over_this_in_hse06_ev": 0.4, "unpaired_electrons": 1}], "unpaired_electrons_tried_in_either_method": [1, 3, 5], "starts": {"HSE06": 4, "r²SCAN": 25}, "largest_force_ev_per_angstrom": 0.028, "relaxed_positions_of_atoms_that_moved_over_0.15_angstrom": {"La1": [8.1, 1.24, 2.35], "La3": [0.07, 2.27, 2.31], "La4": [4.11, 11.35, 10.69], "La6": [6.69, 1.61, 11.65], "La7": [10.95, -0.14, 5.22], "La15": [5.36, 10.64, 1.83], "La17": [10.43, 11.04, 1.81], "La18": [5.03, 8.1, 4.74], "La19": [2.63, 5.24, 3.24], "La20": [1.69, 2.14, 5.4], "La24": [10.27, 5.12, 3.78], "La25": [1.77, 8.71, 4.06], "La26": [10.49, 2.89, 8.12], "La27": [7.4, 0.25, 7.88], "La29": [7.69, 10.48, 11.51], "La31": [6.75, 9.05, 8.22], "La32": [4.08, 1.86, 2.11], "La33": [4.01, 2.06, 8.25], "La35": [1.88, 11.65, 2.06], "La36": [6.72, 4.79, 2.34], "La37": [7.72, 6.06, 6.12], "La38": [4.57, 11.71, 5.63], "La40": [11.43, 7.19, 0.98], "O42": [9.89, 9.11, 0.8], "O46": [5.76, 7.39, 6.87], "O47": [6.22, 10.92, 7.06], "O48": [0.28, 10.26, 3.27], "O49": [10.22, 6.19, 5.89], "O50": [6.08, 2.59, 3.13], "O51": [3.82, 8.96, 2.76], "O52": [0.82, 0.58, 3.85], "O53": [2.62, 3.77, 6.85], "O57": [7.58, 0.26, 4.68], "O60": [2.76, 0.83, 9.87], "O61": [6.05, 1.52, 9.48], "O63": [4.82, 2.54, 0.05], "O65": [5.86, 10.1, 10.08], "O66": [6.27, 10.15, 4.14], "O68": [8.3, 2.51, 7.31], "O69": [7.81, 11.25, 2.25], "O71": [0.28, 4.09, 4.7], "O73": [8.18, 6.28, 1.14], "O74": [1.53, 7.08, 2.33], "O76": [8.12, 4.35, 4.3], "O79": [8.76, 12.55, 12.54], "O82": [4.1, 12.21, 3.05], "O83": [8.13, 5.76, 8.43], "O85": [2.73, 0.5, 6.82], "O86": [9.65, 12.15, 6.93], "O88": [1.91, 1.23, 1.09], "O89": [5.75, -0.4, 0.05], "O92": [6.92, 6.95, 3.91], "O93": [12.08, 11.59, 0.33], "O95": [4.63, 6.86, 11.49], "O96": [9.38, 10.3, 4.2], "O97": [10.19, 1.03, 3.05], "O98": [6.64, 8.91, 0.71], "O100": [0.08, 10.53, 6.84], "O101": [2.47, 2.98, 3.25], "O102": [8.06, 3.14, 1.09], "O103": [11.82, 1.57, 6.6], "Co105": [7.78, 11.1, 4.06]}}, {"charge": "0", "unpaired_electrons": 4, "carriers": "on or beside the defect", "lowest_of_the_charges_tried_at_fermi_levels": "above 0.83 eV and below 2.11 eV", "formation_energy_in_r2scan_ev": 6.04, "bonds_of_the_added_Co": "O at 1.82, O at 1.88, O at 1.88, O at 1.91 Å", "atoms_with_most_spin": [{"atom": "Co105", "spin": 3.09}, {"atom": "O66", "spin": 0.22, "from_the_added_atom_angstrom": 1.8, "bonds": "Co at 1.82, La at 2.42, La at 2.47, La at 2.48 Å"}, {"atom": "O69", "spin": 0.22, "from_the_added_atom_angstrom": 1.9, "bonds": "Co at 1.91, La at 2.51, La at 2.59, La at 2.74, La at 2.90, La at 3.08 Å"}, {"atom": "O57", "spin": 0.22, "from_the_added_atom_angstrom": 1.9, "bonds": "Co at 1.88, La at 2.49, La at 2.53, La at 2.64 Å"}], "other_minima": [{"uncorrected_energy_over_this_in_hse06_ev": 0.06, "unpaired_electrons": 4}, {"uncorrected_energy_over_this_in_hse06_ev": 0.39, "unpaired_electrons": 2}], "unpaired_electrons_tried_in_either_method": [0, 2, 4], "starts": {"HSE06": 3, "r²SCAN": 26}, "largest_force_ev_per_angstrom": 0.045, "relaxed_positions_of_atoms_that_moved_over_0.15_angstrom": {"La1": [8.23, 1.2, 2.41], "La3": [0.12, 2.39, 2.3], "La4": [4.08, 11.34, 10.73], "La19": [2.77, 5.18, 3.34], "La25": [1.88, 8.59, 4.07], "La26": [10.43, 2.88, 8.18], "La27": [7.4, 0.35, 7.92], "La31": [6.78, 9.11, 8.31], "La38": [4.57, 11.77, 5.64], "O42": [9.92, 9.03, 0.78], "O47": [6.27, 10.99, 7.15], "O48": [0.48, 9.83, 2.79], "O52": [0.47, 0.49, 3.7], "O56": [3.49, 6.57, 5.02], "O62": [8.24, 8.5, 10.23], "O63": [5.12, 2.76, 0.27], "O65": [5.82, 10.06, 10.18], "O66": [6.18, 10.51, 4.26], "O67": [11.44, 5.1, 8.47], "O68": [8.28, 2.68, 7.25], "O69": [7.93, 11.0, 2.28], "O76": [7.78, 4.63, 4.13], "O82": [3.98, 12.16, 3.08], "O83": [8.0, 5.92, 8.6], "O86": [9.82, 12.54, 7.28], "O88": [2.01, 1.21, 0.99], "O89": [5.7, -0.32, 0.14], "O92": [7.47, 7.77, 4.49], "O93": [11.99, 11.66, 0.28], "O96": [9.69, 10.55, 4.33], "O101": [2.56, 2.89, 3.24], "O104": [9.05, 8.58, 7.32], "Co105": [7.9, 11.11, 4.19]}}, {"charge": "−1", "unpaired_electrons": 3, "carriers": "on or beside the defect", "lowest_of_the_charges_tried_at_fermi_levels": "above 2.11 eV and below 4.17 eV", "formation_energy_in_r2scan_ev": 7.77, "correction_included_in_hse06_ev": 0.19, "bonds_of_the_added_Co": "O at 1.95, O at 1.98, O at 2.00, O at 2.02 Å", "atoms_with_most_spin": [{"atom": "Co105", "spin": 2.69}], "other_minima": [{"uncorrected_energy_over_this_in_hse06_ev": 0.27, "unpaired_electrons": 3}, {"uncorrected_energy_over_this_in_hse06_ev": 0.85, "unpaired_electrons": 1}], "unpaired_electrons_tried_in_either_method": [1, 3], "starts": {"HSE06": 3, "r²SCAN": 25}, "largest_force_ev_per_angstrom": 0.034, "relaxed_positions_of_atoms_that_moved_over_0.15_angstrom": {"La1": [8.27, 1.23, 2.43], "La2": [10.26, 8.43, 5.24], "La3": [0.13, 2.41, 2.29], "La4": [4.09, 11.33, 10.73], "La18": [5.19, 8.34, 4.89], "La19": [2.78, 5.17, 3.34], "La26": [10.43, 2.89, 8.2], "La27": [7.38, 0.34, 7.94], "La31": [6.76, 9.1, 8.33], "La38": [4.58, 11.75, 5.63], "O42": [9.95, 9.0, 0.73], "O47": [6.24, 10.98, 7.2], "O48": [0.52, 9.77, 2.69], "O52": [0.43, 0.48, 3.68], "O62": [8.23, 8.49, 10.24], "O63": [5.12, 2.73, 0.26], "O65": [5.81, 10.02, 10.21], "O66": [6.07, 10.48, 4.27], "O67": [11.44, 5.09, 8.46], "O68": [8.28, 2.67, 7.27], "O69": [7.92, 10.71, 2.17], "O76": [7.78, 4.63, 4.13], "O83": [8.01, 5.9, 8.6], "O86": [9.78, 12.49, 7.3], "O88": [2.03, 1.21, 0.98], "O89": [5.72, -0.34, 0.13], "O92": [7.49, 7.76, 4.48], "O93": [11.99, 11.68, 0.27], "O96": [9.83, 10.57, 4.29], "O97": [10.08, 2.27, 3.32], "O101": [2.56, 2.88, 3.25], "Co105": [7.92, 11.11, 4.16]}}, {"charge": "−2", "unpaired_electrons": 2, "carriers": "on or beside the defect", "lowest_of_the_charges_tried_at_fermi_levels": "above 4.17 eV", "formation_energy_in_r2scan_ev": 10.87, "correction_included_in_hse06_ev": 0.51, "bonds_of_the_added_Co": "O at 2.05, O at 2.06, O at 2.08, O at 2.18 Å", "atoms_with_most_spin": [{"atom": "Co105", "spin": 2.03}], "other_minima": [{"uncorrected_energy_over_this_in_hse06_ev": 0.14, "unpaired_electrons": 4, "carriers": "some trapped elsewhere in the film"}], "unpaired_electrons_tried_in_either_method": [0, 2, 4], "starts": {"HSE06": 3, "r²SCAN": 22}, "largest_force_ev_per_angstrom": 0.019, "relaxed_positions_of_atoms_that_moved_over_0.15_angstrom": {"La1": [8.27, 1.24, 2.47], "La2": [10.25, 8.48, 5.22], "La3": [0.14, 2.41, 2.28], "La4": [4.1, 11.3, 10.71], "La8": [6.8, 6.96, 11.43], "La18": [5.2, 8.35, 4.87], "La19": [2.8, 5.16, 3.34], "La26": [10.43, 2.88, 8.2], "La27": [7.39, 0.34, 7.91], "La31": [6.77, 9.09, 8.32], "La38": [4.6, 11.75, 5.6], "O42": [10.0, 8.95, 0.7], "O47": [6.21, 11.0, 7.24], "O48": [0.56, 9.71, 2.59], "O52": [0.44, 0.48, 3.65], "O57": [8.14, 0.63, 4.81], "O60": [2.79, 0.83, 9.82], "O62": [8.26, 8.5, 10.24], "O63": [5.12, 2.7, 0.24], "O64": [6.67, 4.61, 11.22], "O65": [5.8, 9.93, 10.24], "O66": [6.05, 10.47, 4.24], "O67": [11.44, 5.09, 8.45], "O68": [8.28, 2.69, 7.29], "O69": [7.93, 10.51, 2.03], "O76": [7.79, 4.64, 4.11], "O83": [7.97, 5.94, 8.63], "O86": [9.79, 12.49, 7.33], "O88": [2.04, 1.21, 0.96], "O89": [5.74, -0.37, 0.09], "O92": [7.48, 7.73, 4.47], "O96": [9.98, 10.6, 4.24], "O97": [10.1, 2.32, 3.3], "O98": [6.33, 8.61, 0.72], "O101": [2.57, 2.87, 3.24], "Co105": [7.92, 11.25, 3.97]}}]}